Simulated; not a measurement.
{"formula": "BaYMn2O5", "space_group": "P4/mmm", "property": "surface energy and work function", "of": {"face": "(0 0 1)", "terminations": ["BaO, with Mn at 2.02 Å beneath it as cut", "Mn, with 2 O at 0.32 Å beneath it as cut"]}, "method": {"name": "r²SCAN on a slab", "program": "dft", "known_error": "In our r²SCAN tests on four faces of Fe and Ni, work functions were 0.25 to 1.0 eV too low, and Fe's mean surface energy matched measurement; other magnets' are untested."}, "notes": ["The slab was started in the crystal's magnetic order, and no other was tried at the face.", "The surface stress is rough: in our test on one face of a metal, it went from 0.8 to 1.9 N/m with the mesh and the thickness.", "The moments are sizes, for each element's outermost atoms, however deep those lie. Each is within a sphere whose radius is about 0.4 of its atom's shortest bond, so a change in that bond at the face changes the value by that alone.", "The cut breaks 26.0 Ba–O (3.06 Å) and 6.5 Mn–O (2.02 Å) bonds per nm², for the two new faces together.", "The slab's two sides differ, so its energy and stress are their means, and any pair of numbers is in the order of the terminations.", "The slab's atoms weren't shaken in DFT, so any distortion that orders the orbitals at the face may have been missed. In our tests with a U on six faces whose ions have a choice of orbitals, shaking lowered two surface energies, by 12 and 23%.", "The slab is bare and stoichiometric. A learned potential (PET-OMat) chose its cut and starting positions, from which r²SCAN relaxed it, with its middle held. A reconstruction may have been missed, and no other thickness was tried.", "The remaining notes are on the crystal's structure and ground state.", "A measured crystal that otherwise matches it is reported with a distortion to a lower symmetry, which the calculated one lacks.", "Without a U, r²SCAN can turn an insulating oxide or halide with moments into a metal.", "r²SCAN can give a metal moments that are too large, or that the real one lacks, and can choose the wrong order."], "caution": "Some of these results are doubtful; see the notes after them.", "structure": {"cell": {"a": 3.925, "c": 7.503}, "sites": [["Ba", "1a", 0, 0, 0], ["Y", "1b", 0, 0, 0.5], ["Mn", "2h", 0.5, 0.5, 0.2692], ["O", "1c", 0.5, 0.5, 0], ["O", "4i", 0, 0.5, 0.3123]], "relaxed_in": "r²SCAN", "starting_structure": "a calculated one from the Materials Project", "slab": {"atoms": 18, "thickness_A": 15.0, "surface_cell": {"a": 3.93, "b": 3.93, "gamma": 90.0}}}, "values": {"mean_surface_energy_J_per_m2": 0.89, "work_function_eV": [1.72, 3.1], "mean_tensile_surface_stress_averaged_over_directions_N_per_m": 1.8, "outer_atoms_move_out_from_slab_middle_A": [{"Ba": -0.07, "O": 0.02}, {"Mn": -0.11}], "moment_within_spheres_of_topmost_atoms_μB": [{"Mn": 3.53}, {"Mn": 3.64}], "their_moment_within_spheres_in_the_crystal_μB": [{"Mn": 3.54}, {"Mn": 3.54}]}, "ground_state": {"method": "r²SCAN", "program": "dft", "energy_above_hull_meV_per_atom": 0, "magnetic_order": "antiferromagnetic"}, "notes_on_the_results": {"notes": ["In r²SCAN+U (U = 1.7 eV on Mn) the crystal is a metal. Here it's relaxed and cut without the U, which our slabs keep only for closed shells, or for magnets with a clear gap. The slab's d or f electrons may still have settled in other orbitals than the crystal's, which isn't checked directly.", "The remaining notes are on the crystal's structure and ground state.", "The Mn ions lie on a symmetry axis and, by a rough count from the net moment, may have their d level partly filled, and no run started from a Jahn–Teller distortion that alternates from ion to ion. So r²SCAN could have missed a gap that needs such a distortion, or an order of the orbitals or charges."]}, "run_times": {"this_property": ["The learned potential PET-OMat, first guess at the structure, which DFT may not use (9 atoms): 13 s on 4 vCPUs (AMD EPYC).", "The learned potential PET-OMat, screening and relaxations of candidate slabs, 3 runs (at most 96 atoms): from 41 s (1 face) to 3.4 min (13 faces) on 16 vCPUs (AMD EPYC), summing to 5.1 min.", "r²SCAN relaxation in a fixed cell, 3 runs (spin-polarised, cell with vacuum, 5 steps): from 29 s (18 atoms, 100 k-points) to 2.2 min (54 atoms, 25 k-points) on 16 vCPUs (AMD EPYC), summing to 4.3 min.", "r²SCAN single point, 6 runs (spin-polarised): from 18 s (9 atoms, 1,764 k-points) to 2.9 min (54 atoms, 49 k-points, cell with vacuum) on 16 vCPUs (AMD EPYC), summing to 7.5 min.", "Together these used 4.5 vCPU-hours.", "These runs were for 3 cuts of its faces together."]}}